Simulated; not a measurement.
{"formula": "K2Mn(SO4)2·2H2O", "space_group": "P-1", "property": "relaxed structure and ground state", "method": {"name": "LAK", "program": "VASP 6.6.1", "in_general": "The crystal is relaxed with density functional theory in VASP, a plane-wave PAW code, using LAK, a meta-GGA functional, with spin. DFT starts from a learned potential's guess (PET-MAD or PET-OMat) where that lies near the starting structure, and from the starting structure too where the guess goes far. A few collinear magnetic orders are tried wherever a moment survives, and the relaxation keeps the starting symmetry unless such an order lowers it. All this is at 0 K, for perfectly ordered crystals, without zero-point energy, spin–orbit coupling, a Hubbard U or long-range dispersion forces. VASP gives the energies, forces and stresses, and our own optimiser moves the atoms and the cell, with the stress corrected for the finite cutoff."}, "values": {"volume_Å3_per_atom": 11.66, "density_g_per_cm3": 2.71, "formation_energy_eV_per_atom": -1.692, "band_gap_eV": 4.13, "least_direct_gap_eV": 4.31, "magnetic_order": "antiferromagnetic", "net_spin_moment_μB_per_formula_unit": 0.0, "largest_atomic_spin_moment_μB": 4.28}, "structure": {"cell": {"a": 6.489, "b": 7.244, "c": 10.697, "alpha": 72.61, "beta": 74.15, "gamma": 70.24}, "sites": [["K", "2i", 0.2105, 0.2497, 0.0991], ["K", "2i", 0.2649, 0.7332, 0.4289], ["Mn", "2i", 0.2456, 0.0304, 0.7493], ["H", "2i", 0.1609, 0.4316, 0.716], ["H", "2i", 0.2682, 0.6471, 0.8597], ["H", "2i", 0.3623, 0.6733, 0.7069], ["H", "2i", 0.3636, 0.336, 0.7921], ["S", "2i", 0.2546, 0.7725, 0.0756], ["S", "2i", 0.2667, 0.2277, 0.4148], ["O", "2i", 0.0715, 0.3721, 0.3625], ["O", "2i", 0.1147, 0.8738, 0.1858], ["O", "2i", 0.134, 0.6577, 0.0446], ["O", "2i", 0.1898, 0.1018, 0.5468], ["O", "2i", 0.2311, 0.722, 0.7729], ["O", "2i", 0.2948, 0.3197, 0.7266], ["O", "2i", 0.3077, 0.9318, 0.9558], ["O", "2i", 0.3913, 0.0899, 0.3219], ["O", "2i", 0.4165, 0.3324, 0.4283], ["O", "2i", 0.4653, 0.6392, 0.1169]], "relaxed_in": "LAK", "starting_structure": "a measured one from the Crystallography Open Database", "before_relaxation": {"space_group": "P-1", "cell": {"a": 6.574, "b": 7.332, "c": 10.7, "alpha": 72.89, "beta": 73.91, "gamma": 69.77}, "sites": [["K", "2i", 0.2094, 0.2512, 0.0997], ["K", "2i", 0.265, 0.734, 0.4267], ["Mn", "2i", 0.2475, 0.0274, 0.7495], ["H", "2i", 0.181, 0.409, 0.7205], ["H", "2i", 0.271, 0.668, 0.841], ["H", "2i", 0.335, 0.685, 0.718], ["H", "2i", 0.337, 0.327, 0.7836], ["S", "2i", 0.254, 0.7761, 0.0755], ["S", "2i", 0.2665, 0.2269, 0.4162], ["O", "2i", 0.0743, 0.3671, 0.363], ["O", "2i", 0.1087, 0.8808, 0.1824], ["O", "2i", 0.1417, 0.6583, 0.0441], ["O", "2i", 0.1894, 0.1053, 0.5476], ["O", "2i", 0.238, 0.7229, 0.7717], ["O", "2i", 0.2877, 0.3141, 0.7306], ["O", "2i", 0.3091, 0.9291, 0.9554], ["O", "2i", 0.3931, 0.089, 0.3244], ["O", "2i", 0.412, 0.3316, 0.4296], ["O", "2i", 0.4595, 0.6484, 0.1208]]}}, "measured": ["Measured at an unlisted temperature: a = 6.574 Å, b = 7.332 Å, c = 10.700 Å, α = 72.89°, β = 73.91° and γ = 69.77° (Zeitschrift für Kristallographie 217, 242, 2002; COD 8103745). The relaxed volume is 2.3% smaller. In the measured cell, the relaxed fractional coordinates put every atom but H within 0.09 Å of its measured place, and every H within 0.26 Å. A measured place of H is often rough, above all where it was found with X-rays, which hardly see H and put it too near the atom that it is bonded to."], "notes_on_the_results": {"notes": ["Relaxed K₂Mn(SO₄)₂·2H₂O: space group P-1, 38 atoms in the primitive cell, 11.66 Å³ per atom, 2.71 g/cm³", "Neighbours: K1 has 9 O at 2.71 to 3.02 Å. K2 has 8 O at 2.73 to 3.12 Å [1 more O at 3.42 Å]. Mn has 6 O at 2.16 to 2.22 Å [MnO₆ octahedron, angles 85 to 95°]. H1 and H2 have 1 O at 0.97 Å, and face 1 O at 1.88 to 1.94 Å (O–H···O 136 to 160°). H3 and H4 have 1 O at 0.98 Å, and face 1 O at 1.74 Å (O–H···O 162 to 168°). S1 and S2 have 4 O at 1.47 to 1.50 Å. O1, O3 and O9 have 1 S at 1.47 to 1.48 Å and 2 K at 2.73 to 3.02 Å. O2, O7 and O8 have 1 S at 1.49 to 1.50 Å, 1 Mn at 2.18 to 2.22 Å (S–O–Mn 131 to 135°) and 2 K at 2.71 to 2.94 Å. O4 has 1 S at 1.49 Å, 1 Mn at 2.17 Å (S–O–Mn 137°) and 2 K at 2.75 and 3.12 Å. O5 and O6 have 2 H at 0.97 to 0.98 Å (106 to 108° apart), 1 Mn at 2.16 to 2.20 Å and 1 K at 2.78 to 2.85 Å. O10 has 1 S at 1.48 Å and 1 K at 2.79 Å. The shortest K–S distance is 3.35 Å, K–Mn 3.87 Å and K–K 3.94 Å.", "DFT ends in this structure both from the starting structure and from a learned potential's guess.", "Formation energy: −1.692 eV per atom, from bcc K (space group Im-3m), antiferromagnetic δ-Mn (space group Im-3m, not its usual form), H₂ molecules, orthorhombic S₈ (space group Fddd) and O₂ molecules.", "Magnetism: antiferromagnetic, with no net moment. Spins are opposed in all of the Mn–Mn pairs at 5.41 Å and in all at 5.51 Å. The spins form alternating (001) layers, 5.0 Å apart. The moments within atomic spheres, whose radii are about 0.4 of each atom's shortest bond and so grow with it, are Mn ±4.28 μB.", "No state is clearly lower than this one, of those found from ten collinear starts. On the structure relaxed from parallel spins, rougher runs with fewer k-points give the states these energies in meV per Mn, by the share of Mn–Mn pairs that are opposed: all at 5.41 Å, all at 5.51 Å, all at 6.49 Å and none at 7.24 Å, −6.4; none at 5.41 Å, all at 5.51 Å, none at 6.49 Å and none at 7.24 Å, −5.3; all at 5.41 Å, none at 5.51 Å, none at 6.49 Å and none at 7.24 Å, −5.2; none at 5.41 Å, all at 5.51 Å, none at 6.49 Å and all at 7.24 Å, −3.1; this order (all at 5.41 Å, all at 5.51 Å, none at 6.49 Å and none at 7.24 Å), −3.0; parallel, 0. With the full k-points, and relaxed only where that promised a gain, this state lies 3.0 meV per Mn below parallel spins. Relaxing this order promised next to no gain, so its structure is the one to which the parallel start relaxed. The list leaves out further states, from −2.9 up.", "Band gap (LAK): 4.13 eV, indirect, from the zone-boundary point k = (0.5, 0.5, 0) to Γ. The least direct gap is 4.31 eV, at the zone-boundary point k = (0.5, 0.5, 0). Here k is in the reciprocal axes of the conventional cell."]}, "run_times": {"this_calculation": ["The learned potential PET-OMat, first guess at the structure, which DFT may not use (38 atoms): 15 s on 4 vCPUs (Intel Xeon).", "VASP, LAK single point, 20 runs (spin-polarised): from 5.5 min (38 atoms, 12 k-points, light settings) to 47 min (38 atoms, 64 k-points) on 16 vCPUs, summing to 5.5 h.", "VASP, LAK single point, 2 runs (76 atoms, spin-polarised): 67 min (32 k-points) and 3.0 h (36 k-points) on 32 vCPUs (AMD EPYC).", "The learned potential PET-OMat, finite-difference Hessian to precondition DFT's relaxation, 2 runs (38 atoms): 22 s each on 4 vCPUs (AMD EPYC).", "VASP, LAK relaxation, 2 runs (38 atoms, 12 k-points, spin-polarised): 52 min (8 steps) and 1.9 h (19 steps) on 16 vCPUs (AMD EPYC).", "VASP, LAK single point with band energies (38 atoms, 64 k-points, bands at 151 k-points, spin-polarised): 70 min on 32 vCPUs (AMD EPYC).", "Together these used 302 vCPU-hours."]}}